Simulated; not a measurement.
{"formula": "PdCrO2", "space_group": "R-3m", "property": "a calculation that gave no result", "of": {"calculation": "a search for hops in a learned potential", "settings": {"ion": "O", "by": "interstitial"}}, "method": {"name": "a search for hops in a learned potential, for the crystal as relaxed in r²SCAN+U (U = 1 eV on Cr)", "program": "UPET 0.3.1, and the DFT code"}, "notes": ["The remaining notes are on the crystal's structure and ground state.", "A non-collinear magnetic order, of which none was calculated, may be lower.", "r²SCAN+U can choose the wrong magnetic order, or give one to a crystal that really has none."], "caution": "The crystal's structure or ground state is in some doubt; see the notes after the results.", "structure": {"cell": {"a": 2.929, "c": 18.145}, "sites": [["Pd", "3a", 0, 0, 0], ["Cr", "3b", 0, 0, 0.5], ["O", "6c", 0, 0, 0.1106]], "relaxed_in": "r²SCAN+U (U = 1 eV on Cr)", "starting_structure": "a calculated one from the Materials Project"}, "ground_state": {"method": "r²SCAN+U", "program": "dft", "energy_above_hull_meV_per_atom": 0, "magnetic_order": "antiferromagnetic"}, "notes_on_the_results": {"notes": ["No barrier is given for interstitial O in all three directions, since the search in the learned potential failed to reach the saddle of a hop that may decide the barrier. So DFT had no sound path to calculate. The search ran in the learned potential PET-OMat, in a supercell of 64 atoms that repeats every 9.1 Å, with the crystal's lattice held. The interstitial and its saddles were then relaxed again in a cell of 256 atoms (14.8 Å), whose energies are given. The interstitial is at (0.33, 0.67, 0.00), with 3 Pd at 1.95 Å, 1 Cr at 2.86 Å and 6 O at 2.61 to 2.71 Å. Energies are counted from the interstitial's lowest form. The lowest hops are one of 1.69 Å, with its saddle at 1.11 eV; one in which 2 atoms move together, by 2.68 and 2.57 Å, at 4.30 eV; one in which 2 atoms move together, by 4.12 and 3.97 Å, at 5.77 eV; one in which 2 atoms move, but not in step, by 5.05 and 2.68 Å, at 5.79 eV; one in which 2 atoms move together, by 5.21 and 2.68 Å, at 6.45 eV in the smaller cell. A saddle that is given only for the smaller cell couldn't be followed into the larger. Of 31 candidate hops, 10 were followed to a saddle, and 5 of those proved to be several hops in a row. The search dropped 14 of the 31 beforehand, for lying over about 5 eV halfway or for sliding to another resting place. As the potential relaxes them, without DFT, the hops that it followed to a saddle cross the crystal in all three directions at 5.77 eV, which is at best an upper limit. That figure doesn't count as a value. Halfway along, and roughly relaxed by the potential in the smaller cell, one hop whose saddle wasn't reached lies at 0.24 eV. The search broke down there, so that is no result. Its band had its highest image at 5.72 eV when given up, which is no result either. Every barrier, place, length and energy here, but the perfect crystal's, comes from structures that the learned potential relaxed and DFT didn't. Fixed settings of the search for hops, unless a run says otherwise: BFGS relaxes the defect's forms to 0.015 eV/Å or for 150 steps, whichever comes first. Each hop is first relaxed halfway along, in up to 5 of the roomiest ways past the atoms in between. Only hops that may bear on a barrier, and a few more, get a band, by one of those ways. Another way gets one only if its middle lies below that band's top, so a lower way can be missed. A band starts with 5 to 9 images between its ends, and has springs of 1 eV/Å² and the improved tangent. FIRE moves it to 0.3 eV/Å or for 25 steps, and then, with its top image climbing and looser limits for the others, to 0.04 eV/Å or for 80 steps. A band that passes a resting place is split there. A top image that hasn't settled is then moved on its own, by BFGS. A hop is given up if its ends relax to other places, if over 0.12 eV/Å is left on its top image, or if an atom jumps over 2.2 Å between images. In a larger cell BFGS relaxes each form and saddle to 0.01 eV/Å or for 110 steps, with a saddle kept from moving along its unstable mode, or along its band if none is found. It counts as lost there if its fastest atom's distance to one of its 4 nearest neighbours changes by over 0.3 Å. Any band still running 120 minutes into the search is stopped, and so is any relaxation at 180 minutes. Fixed settings of the denser bands in PET-OMat: up to 12 hops that still have no saddle, and may decide the easiest path or the barrier that was asked for, get such bands from two starts, and keep the lower. Those have 7 to 35 images between their ends, whatever number the run has set, and springs of 5 eV/Å². FIRE moves them whole for up to 250 steps, and only then do their top images climb, by BFGS. They are given up 220 minutes into the search, and in this potential the search's other two limits on time are 180 minutes longer than usual. In the supercell the potential has 1.15 eV for the saddle that limits its own easiest path, and on the same structures, with no atom moved, a second potential, MACE-MPA-0, has 1.06 eV.", "The remaining notes are on the crystal's structure and ground state.", "In its magnetic order, a distortion strains the crystal by up to 0.4% and shifts atoms by up to 0.02 Å, which is averaged out in the structure that is given.", "The crystal comes out as a metal with its U, which suits insulators: a U favours moments, and an order of charges or orbitals that would open a gap can be missed."]}, "run_times": {"this_calculation": ["The learned potential PET-OMat, relaxations and nudged elastic bands for an interstitial's hops, then single points of the smaller cell in MACE-MPA-0 (65 atoms, at least 10 paths, minima and saddles relaxed again with 257 atoms): 4.1 h on 16 vCPUs (Intel Xeon)."]}}